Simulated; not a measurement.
{"formula": "Ba2SrPd2", "space_group": "P4/mbm", "property": "plasma frequency and Fermi velocity", "method": {"name": "r²SCAN", "program": "The DFT code and BoltzTraP2 26.3.1", "known_error": "In our tests on 28 metals, its plasma frequencies missed the measured ones by 13% in the median and were mostly too high, most of all in the magnets Fe and FeSn, at 1.7 and 2.6 times the measured."}, "notes": ["BoltzTraP2 interpolated the bands from 1092 irreducible k-points. The sums over the Fermi surface are at 300 K, without spin–orbit coupling. The plasma frequency is Drude's, unscreened. All electrons are taken to have one mean free path λ, which isn't calculated. Correlations that make electrons heavier are left out."], "caution": "Some of these results are doubtful; see the notes after them.", "values": {"plasma_frequency_eV": 1.44, "rms_fermi_velocity_1e5_m_per_s": 3.09, "resistivity_times_mean_free_path_1e-16_ohm_m2": 76.7, "lowest_plasma_frequency_eV": 1.29, "highest_plasma_frequency_eV": 1.51, "resistivity_times_mean_free_path_along_best_axis_1e-16_ohm_m2": 70.8, "resistivity_times_mean_free_path_along_worst_axis_1e-16_ohm_m2": 92.0}, "structure": {"cell": {"a": 8.427, "c": 4.679}, "sites": [["Ba", "4g", 0.1611, 0.6611, 0], ["Sr", "2b", 0, 0, 0.5], ["Pd", "4h", 0.3772, 0.8772, 0.5]], "relaxed_in": "r²SCAN", "starting_structure": "a calculated one from the Open Quantum Materials Database"}, "ground_state": {"method": "r²SCAN", "program": "dft", "energy_above_hull_meV_per_atom": 43, "magnetic_order": "none"}, "notes_on_the_results": {"notes": ["The plasma frequency is 1.51 eV in the ab plane and 1.29 along c, with a root mean square of 1.44. On their own k-mesh, these sums have 0.28 states per eV and atom at the Fermi level.", "The resistivity times λ is 70.8 × 10⁻¹⁶ Ω m² in the ab plane and 92.0 along c, with a harmonic mean of 76.7.", "In this method it has few carriers, whose number rests on a slight overlap of the bands, so these figures are only rough."]}, "run_times": {"this_property": ["r²SCAN single point with band energies (10 atoms, 160 k-points, bands at 36 k-points): 28 s on 4 vCPUs (AMD EPYC).", "r²SCAN single point with band energies, 8 runs (10 atoms, 160 k-points): from 9 s (bands at 80 k-points) to 36 s (bands at 1,092 k-points) on 16 vCPUs (AMD EPYC), summing to 2.7 min.", "BoltzTraP2, band interpolation and Boltzmann transport, 5 runs (10 atoms, 4 bands): from 2 s (175 irreducible k-points) to 9 s (1,092 irreducible k-points) on 4 vCPUs (AMD EPYC), summing to 20 s.", "Together these used 47 vCPU-minutes."]}}